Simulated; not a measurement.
{"formula": "Ba", "space_group": "Im-3m", "property": "the elastic constants, and the bulk, shear and Young's moduli, in a hybrid", "method": {"name": "small strains in a hybrid, starting from the crystal as relaxed in r²SCANh", "program": "dft", "run_in": "r²SCANh", "as_run": ["The DFT code strained the relaxed crystal in r²SCANh. Its stresses are corrected for a coarse k-mesh by runs of r²SCAN. r²SCAN has next to no gap there, so that correction is rough. With unscreened exchange a metal's shear constants may be further off."], "in_general": "The crystal is strained slightly along each independent direction, in the hybrid that relaxed it and its own magnetic order. Each cell's atoms are relaxed on a coarse k-mesh, and r²SCAN's change of stress on a fine one corrects for that, except in a magnetic or correlated insulator, or where a strain nearly closes r²SCAN's gap. The moduli are Hill's means at 0 K. The DFT code relaxes the crystal and each strained cell's atoms, and gives the stresses. Our own scripts combine them and fit the constants."}, "caution": "Some of these results are doubtful; see the notes after them.", "structure": {"cell": {"a": 5.107}, "sites": [["Ba", "2a", 0, 0, 0]], "relaxed_in": "r²SCANh", "starting_structure": "a measured one from the Crystallography Open Database"}, "values": {"bulk_modulus_in_GPa": 8, "shear_modulus_in_GPa": 6, "Young's_modulus_in_GPa": 14}, "notes_on_the_results": {"notes": ["The DFT code strained the relaxed crystal in r²SCANh. Its stresses are corrected for a coarse k-mesh by runs of r²SCAN. r²SCAN has next to no gap there, so that correction is rough. With unscreened exchange a metal's shear constants may be further off.", "Elastic constants in GPa (atoms relaxed under strains of about 2%): C₁₁ = 12.4, C₁₂ = 6.5, C₄₄ = 9.4.", "A polycrystal, by Hill's mean: bulk modulus 8.5 GPa, shear modulus 5.9 GPa, Young's modulus 14.4 GPa, Poisson's ratio 0.22. The crystal is so anisotropic that the mean is only a rough guide, since Reuss's and Voigt's bounds put the shear modulus between 5.0 and 6.8 GPa.", "With 1,000 k-points on the coarse mesh in place of 729, the bulk and shear moduli are 8.3 and 5.9 GPa, and single strains' stiffnesses move by up to 4%.", "Held at the hybrid's lattice and not its own, and with its atoms relaxed, r²SCAN gives a bulk modulus of 7.9 GPa and a shear modulus of 5.7 GPa."], "on_the_method": {"caveats": ["With 1,000 k-points on the coarse mesh in place of 729, the bulk and shear moduli are 8.3 and 5.9 GPa, and single strains' stiffnesses move by up to 4%."]}}, "run_times": {"this_calculation": ["r²SCAN relaxation in a fixed cell for the elastic constants (1 atom, 19×19×19 k-mesh, 1 step): 6 s on 4 vCPUs (Intel Xeon).", "r²SCAN relaxation in a fixed cell for the elastic constants, 2 runs (1 atom, 19×19×19 k-mesh, 1 step): 6 s each on 16 vCPUs (AMD EPYC).", "r²SCANh relaxation in a fixed cell for the elastic constants, 2 runs (1 atom, 9×9×9 k-mesh, 1 step): 38 to 76 s each on 16 vCPUs.", "r²SCAN single point for the elastic constants, 6 runs (1 atom): from 2 s (9×9×9 k-mesh) to 9 s (19×19×19 k-mesh) on 4 vCPUs (AMD EPYC), summing to 25 s.", "r²SCANh single point for the elastic constants, 2 runs (1 atom, 10×10×10 k-mesh): 29 to 36 s each on 16 vCPUs (AMD EPYC).", "Together these used 53 vCPU-minutes."]}}